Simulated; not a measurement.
{"formula": "RbGe3NbO9", "space_group": "P-6c2", "property": "band gap", "method": {"name": "HSE06, without phonons or spin–orbit coupling, but for the values that name the coupling", "program": "dft"}, "values": {"band_gap_eV": 5.13, "gap_type": "indirect", "valence_top_at": "M", "conduction_bottom_at": "Γ", "least_direct_gap_eV": 5.21, "least_direct_gap_at": "M", "band_gap_with_spin_orbit_eV": 5.13}, "structure": {"cell": {"a": 7.072, "c": 10.218}, "sites": [["Rb", "2a", 0, 0, 0], ["Ge", "6k", 0.4539, 0.0442, 0.25], ["Nb", "2c", "1/3", "2/3", 0], ["O", "6k", 0.4031, 0.2641, 0.25], ["O", "12l", 0.1059, 0.4359, 0.1105]], "relaxed_in": "r²SCAN", "starting_structure": "a measured one from the Crystallography Open Database"}, "ground_state": {"method": "r²SCAN", "program": "dft", "energy_above_hull_meV_per_atom": 10, "band_gap_eV": 3.98, "magnetic_order": "none"}, "notes_on_the_results": {"notes": ["Spin–orbit coupling doesn't change the gap in r²SCAN on this structure, and so is taken not to change HSE06's."], "on_the_method": {"known_error": "In our tests on 35 oxides of early transition metals to which it gave over 4 eV, HSE06's gap was always wider than the measured one, mostly an edge of absorption, by 1.0 eV on average."}}, "run_times": {"this_property": ["HSE06 single point with band energies (28 atoms, 18 k-points, bands at 2 k-points): 42 s on 16 vCPUs (AMD EPYC).", "r²SCAN+SOC single point with band energies (28 atoms, 48 k-points, with a search for the band edges over many further k-points): 88 s on 16 vCPUs (AMD EPYC).", "Together these used 35 vCPU-minutes.", "Of these, the runs added for a study of the band edges with spin–orbit coupling (methods run: r²SCAN+SOC) used 23 vCPU-minutes.", "A calculation may also rest on runs that weren't added for it."]}}